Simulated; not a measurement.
{"property": "hyperfine couplings of a paramagnetic defect, as ESR and ENDOR would see them", "host": "monoclinic HfO₂", "formula": "HfO2", "defect": "Al on a site of Hf next to In on a site of Hf", "symbol": "Al_Hf–In_Hf", "charge": -1, "spin_S": "1/2", "method": "Every coupling is calculated by DFT, and not measured, in the plane-wave PAW program VASP 6.6.1 (a patched build), with the tensors as in Szász, Hornos, Marsman and Gali (Phys. Rev. B 88, 075202). Each is under its method's name: the screened hybrid HSE06; DD-PBE0, an unscreened hybrid with a share of 1/ε∞ = 0.22 of exact exchange (with ε∞ from r²SCAN in our DFT code); the meta-GGA r²SCAN; or the GGA PBEsol. With less exact exchange a trapped carrier tends to spread further. The cell has 144 sites, on r²SCAN's lattice from our DFT code, with the Γ point alone, a cutoff of 400 eV and the PAW files Al_GW, Hf_sv, In_d and O. The starting structure and the spin came from an earlier search over sites, shapes and spins, in r²SCAN and HSE06 in our DFT code. HSE06 relaxed it at that spin, aiming at forces under 0.05 eV/Å. Each method was then made self-consistent at that one structure and spin, from HSE06's orbitals. The contact term includes VASP's perturbative term for the core's polarisation at O, which VASP finds with a GGA's potential in every method. It leaves out the frozen core's polarisation at Al, Hf and In. No quadrupole coupling is given for Hf, as the field gradient there depends too much on the PAW file or on spin–orbit coupling. The calculation is scalar-relativistic, with no spin–orbit coupling, and so has no g shift and no orbital term. It has no vibrations either. Nuclear spins, moments and abundances are from EasySpin's table, after Stone (IAEA INDC(NDS)-0658 and 0650).", "lab_check": "For nuclei other than transition-metal guests' own, the method passed its check against 73 measured couplings of 45 centres: HSE06's median error in a coupling's size was 7%, with 65 within 30%. DD-PBE0's was 7%, r²SCAN's 10% and PBEsol's 19%. HSE06's median error in 16 measured quadrupole couplings' sizes was 8%, and 58 of 71 centres had the point group of their source's model. Signs weren't checked, and many of the measured values were read from abstracts or from others' tables. Another 8 measured centres have no finished calculation.", "known_error": "In tests in HSE06 on a few centres, the largest coupling of the atom with the most spin changed by up to 7% in a cell twice as large (5 centres, in SiC, AlN, Si₃N₄ and HfO₂), by up to 3% with a higher cutoff and finer grids (9 centres), and by under 1% when relaxed further (10). In the first two of those tests, weaker couplings changed by up to 11% and 6%. All of those were at the Γ point. For five more centres in smaller cells of InGaZnO₄, In₂O₃ and ZnO, three of them at a mean-value point, the higher cutoff and finer grids changed none by over 4%. In narrower gaps the spin reaches further, and the errors are larger: for Se⁺ in Si, in PBEsol, 512 sites on a mesh changed the nearest Si's coupling by about 20%, and a weaker one by over a factor of two. Each PAW file was tested on a few small radicals or free ions, against all-electron X2C in PySCF in the same functional, with the coupling's operator by our own code. Each isotope below has VASP's error in a for the worst test with s-like spin, and for the worst with pure p or d spin, whose a comes from polarisation alone, where there was such a test. Those errors are percentages of the all-electron HSE06 value, and a positive one lies on the side away from zero. With p or d spin, much of r²SCAN's and PBEsol's difference from HSE06 in a is this error in the core's treatment, so b and the atoms' spins compare the functionals more fairly. The field gradients weren't tested in that way. Quadrupole couplings of B, Zn, Ga, Ge and In may be somewhat off. Searching 61 defects again, with three times the random moves, found a lower state at 7 of their 183 stable charges (4%).", "definitions": "Couplings are for H = S·A·I, with the state's whole spin S, and include the sign of the isotope's magnetic moment. The isotropic part a is the contact term. The axial part b is half of the dipolar principal value of largest size, so an axial tensor has a + 2b along its axis and a − b across it. At g = 2, 28.0 MHz splits a line by 1 mT. Vzz is the electric field gradient's principal value of largest size, and η is |Vxx − Vyy|/|Vzz|. In the methods other than HSE06, b and Vzz are from the principal values whose axes lie nearest to HSE06's. An atom's spin is the net spin, in electrons, of all the space that is nearer to it than to any other atom, so a vacancy's is shared among its neighbours. The parts by angular momentum are those within its PAW sphere, which misses much of a diffuse orbital and can take in some of a neighbour's. Places are in Å from the defect's middle. They and the axes are in the Cartesian frame of the primitive cell below. A small v is a vacancy.", "notes": ["In the search this charge was never the lowest, at any Fermi level in the gap, so it would be seen only out of equilibrium, as after light or irradiation.", "The quadrupole coupling of Al may be somewhat too small, through its PAW file."], "structure_in_HSE06": {"in_words": "One Al lies 0.35 Å from a 7-fold site of Hf, with 6 O at 1.84 to 2.18 Å. One In lies on a 7-fold site of Hf, with 7 O at 2.09 to 2.66 Å. Those two atoms are 4.05 Å apart.", "atoms_as_element_x_y_z_spin": ["Al -1.42 -1.40 0.34 -0.01", "In 1.42 1.40 -0.34 0.00", "O 0.21 -2.26 0.41 0.01", "O -0.84 0.05 -0.68 0.60", "O -2.49 -2.69 1.30 0.00", "O -0.75 -0.55 1.95 0.01", "O -2.14 -2.50 -1.23 0.00", "O 0.22 2.92 0.43 0.00", "O 2.07 -0.04 1.08 0.01", "O 0.63 2.06 -2.22 0.00", "O -3.03 -0.11 1.04 0.00", "O 3.04 2.58 -1.35 0.00", "O 2.52 -0.16 -1.56 0.00", "O 2.61 2.53 1.36 0.00", "O -2.73 0.06 -1.71 0.37"]}, "spin_on_all_atoms_by_element": {"HSE06": {"Al": -0.01, "Hf": -0.02, "In": 0.01, "O": 1.02}, "DD-PBE0": {"Al": -0.01, "Hf": -0.02, "In": 0.01, "O": 1.02}, "r²SCAN": {"Al": -0.01, "Hf": -0.02, "In": 0.01, "O": 1.02}, "PBEsol": {"Al": 0.0, "Hf": -0.01, "In": 0.01, "O": 1.01}}, "isotopes": {"¹¹⁵In": {"I": "9/2", "γ/2π_MHz/T": 9.386, "Q_barn": 0.77, "natural_abundance_percent": 95.71, "tests_on_radicals": {"with s-like spin": {"all_electron_a_in_HSE06_MHz": 3007, "VASP's_error_percent": {"HSE06": -3, "r²SCAN": 0, "PBEsol": 1}}, "with pure p spin": {"all_electron_a_in_HSE06_MHz": -489, "VASP's_error_percent": {"HSE06": -3, "r²SCAN": 2, "PBEsol": -2}}, "VASP's_error_in_b_in_HSE06_percent": 0}}, "²⁷Al": {"I": "5/2", "γ/2π_MHz/T": 11.103, "Q_barn": 0.1466, "natural_abundance_percent": 100.0, "tests_on_radicals": {"with s-like spin": {"all_electron_a_in_HSE06_MHz": 640, "VASP's_error_percent": {"HSE06": -1, "r²SCAN": -5, "PBEsol": 0}}, "with pure p spin": {"all_electron_a_in_HSE06_MHz": -118, "VASP's_error_percent": {"HSE06": 4, "r²SCAN": 11, "PBEsol": -4}}, "VASP's_error_in_b_in_HSE06_percent": 0}}, "¹⁷O": {"I": "5/2", "γ/2π_MHz/T": -5.774, "Q_barn": -0.0256, "natural_abundance_percent": 0.038, "tests_on_radicals": {"with s-like spin": {"all_electron_a_in_HSE06_MHz": -275, "VASP's_error_percent": {"HSE06": 3, "r²SCAN": 15, "PBEsol": 6}}, "with pure p spin": {"all_electron_a_in_HSE06_MHz": -58.8, "VASP's_error_percent": {"HSE06": 5, "r²SCAN": 69, "PBEsol": 19}}, "VASP's_error_in_b_in_HSE06_percent": 2}}, "¹⁷⁷Hf": {"I": "7/2", "γ/2π_MHz/T": 1.728, "Q_barn": 3.37, "natural_abundance_percent": 18.6, "tests_on_radicals": {"with pure d spin": "none", "with s-like spin": {"all_electron_a_in_HSE06_MHz": 511, "VASP's_error_percent": {"HSE06": 10, "r²SCAN": 10, "PBEsol": 12}}, "VASP's_error_in_b_in_HSE06_percent": -7}}}, "about_the_shells": "No symmetry was imposed on the runs. The approximate point group has those of the crystal's operations that keep the nearby atoms within 0.07 Å (0.2 Å in a flexible network, if its bonds match), and the main spins and their couplings within 15%, in HSE06 or on a mesh if one was run. Spins and tensors are averaged over it, since the supercell and its k-point often have less symmetry than the defect. Where they split like nuclei by more than that, the group found is too low. A shell is the nuclei of one element that lie about as far from the defect's middle and whose principal values match within about 5% of the largest, by symmetry or by chance. Its values are their mean, and its place, neighbours and axis are those of one of them. Only the defect's own atoms, those with the most spin and the most strongly coupled are given, and none that lies nearly as close to the defect's image in the next cell. The values are for one frozen structure, whose spin can be gathered on fewer atoms than ESR finds. A real centre that hops or tunnels between like distortions shows their average, and one on another of the host's sites may differ.", "approximate_point_group": "C1", "shells": [{"nucleus": "¹¹⁵In", "count": 1, "role": "the defect's own", "place_Å": "1.42 1.40 -0.34", "from_the_nearest_atom_with_the_most_spin_Å": 2.66, "neighbours": "6 O at 2.09 to 2.37 Å", "spin_on_each_atom": {"HSE06": 0.005, "DD-PBE0": 0.005, "r²SCAN": 0.005, "PBEsol": 0.007}, "spin_in_its_sphere_in_HSE06": {"s": -0.002, "p": 0.001, "d": 0.003}, "isotropic_a_MHz": {"HSE06": -49.3, "DD-PBE0": -48.1, "r²SCAN": -52.6, "PBEsol": -23.5}, "axial_b_MHz": {"HSE06": 3.58, "DD-PBE0": 3.65, "r²SCAN": 3.52, "PBEsol": 4.22}, "principal_values_in_HSE06_MHz": [-53.5, -52.3, -42.2], "axis_of_b_in_HSE06": "0.81 0.58 0.13", "quadrupole_coupling_eQVzz/h_MHz": {"HSE06": 290, "DD-PBE0": 288, "r²SCAN": 274, "PBEsol": 270}, "η_in_HSE06": 0.46}, {"nucleus": "²⁷Al", "count": 1, "role": "the defect's own", "place_Å": "-1.42 -1.40 0.34", "from_the_nearest_atom_with_the_most_spin_Å": 1.87, "neighbours": "6 O at 1.84 to 2.18 Å", "spin_on_each_atom": {"HSE06": -0.005, "DD-PBE0": -0.005, "r²SCAN": -0.005, "PBEsol": -0.004}, "spin_in_its_sphere_in_HSE06": {"s": -0.002, "p": -0.003, "d": -0.001}, "isotropic_a_MHz": {"HSE06": -15.0, "DD-PBE0": -14.5, "r²SCAN": -14.3, "PBEsol": -12.7}, "axial_b_MHz": {"HSE06": 0.91, "DD-PBE0": 0.92, "r²SCAN": 0.81, "PBEsol": 0.85}, "principal_values_in_HSE06_MHz": [-16.2, -15.6, -13.1], "axis_of_b_in_HSE06": "0.14 0.79 -0.59", "quadrupole_coupling_eQVzz/h_MHz": {"HSE06": -4.36, "DD-PBE0": -4.37, "r²SCAN": -4.36, "PBEsol": -4.54}, "η_in_HSE06": 0.27}, {"nucleus": "¹⁷O", "count": 1, "role": "the one with the most spin in HSE06", "place_Å": "-0.84 0.05 -0.68", "neighbours": "1 Al at 1.87 Å and 1 Hf at 2.13 Å", "spin_on_each_atom": {"HSE06": 0.599, "DD-PBE0": 0.591, "r²SCAN": 0.562, "PBEsol": 0.51}, "spin_in_its_sphere_in_HSE06": {"s": 0.011, "p": 0.5}, "isotropic_a_MHz": {"HSE06": -53.9, "DD-PBE0": -51.0, "r²SCAN": -85.1, "PBEsol": -34.7}, "core's_part_of_a_in_HSE06_MHz": 80.7, "axial_b_MHz": {"HSE06": -94.3, "DD-PBE0": -93.0, "r²SCAN": -88.9, "PBEsol": -78.1}, "principal_values_in_HSE06_MHz": [-242, 40.7, 40.0], "axis_of_b_in_HSE06": "0.92 -0.03 0.38", "quadrupole_coupling_eQVzz/h_MHz": {"HSE06": -10.4, "DD-PBE0": -10.3, "r²SCAN": -9.67, "PBEsol": -8.52}, "η_in_HSE06": 0.59}, {"nucleus": "¹⁷O", "count": 1, "place_Å": "-2.73 0.06 -1.71", "from_the_nearest_atom_with_the_most_spin_Å": 2.15, "neighbours": "3 Hf at 2.10 to 2.14 Å and 1 O at 2.15 Å", "spin_on_each_atom": {"HSE06": 0.369, "DD-PBE0": 0.371, "r²SCAN": 0.374, "PBEsol": 0.373}, "spin_in_its_sphere_in_HSE06": {"s": 0.011, "p": 0.32}, "isotropic_a_MHz": {"HSE06": -71.4, "DD-PBE0": -68.3, "r²SCAN": -86.0, "PBEsol": -50.0}, "core's_part_of_a_in_HSE06_MHz": 52.5, "axial_b_MHz": {"HSE06": -61.6, "DD-PBE0": -61.8, "r²SCAN": -62.1, "PBEsol": -59.4}, "principal_values_in_HSE06_MHz": [-195, -10.0, -9.59], "axis_of_b_in_HSE06": "0.78 -0.19 0.59", "quadrupole_coupling_eQVzz/h_MHz": {"HSE06": -4.85, "DD-PBE0": -4.89, "r²SCAN": -4.85, "PBEsol": -4.76}, "η_in_HSE06": 0.31}, {"nucleus": "¹⁷⁷Hf", "count": 1, "place_Å": "-1.06 0.99 -2.58", "from_the_nearest_atom_with_the_most_spin_Å": 2.13, "neighbours": "7 O at 2.03 to 2.29 Å", "spin_on_each_atom": {"HSE06": -0.016, "DD-PBE0": -0.015, "r²SCAN": -0.014, "PBEsol": -0.01}, "spin_in_its_sphere_in_HSE06": {"s": -0.001, "p": -0.001, "d": -0.015}, "isotropic_a_MHz": {"HSE06": -24.1, "DD-PBE0": -23.3, "r²SCAN": -22.0, "PBEsol": -17.9}, "axial_b_MHz": {"HSE06": 0.72, "DD-PBE0": 0.72, "r²SCAN": 0.71, "PBEsol": 0.76}, "principal_values_in_HSE06_MHz": [-25.2, -24.5, -22.7], "axis_of_b_in_HSE06": "0.15 0.36 0.92"}, {"nucleus": "¹⁷⁷Hf", "count": 1, "place_Å": "-3.64 1.40 -0.32", "from_the_nearest_atom_with_the_most_spin_Å": 3.13, "neighbours": "7 O at 2.07 to 2.21 Å", "spin_on_each_atom": {"HSE06": -0.005, "DD-PBE0": -0.004, "r²SCAN": -0.004, "PBEsol": -0.003}, "spin_in_its_sphere_in_HSE06": {"d": -0.004}, "isotropic_a_MHz": {"HSE06": -7.64, "DD-PBE0": -7.51, "r²SCAN": -8.27, "PBEsol": -7.48}, "axial_b_MHz": {"HSE06": -0.32, "DD-PBE0": -0.31, "r²SCAN": -0.35, "PBEsol": -0.29}, "principal_values_in_HSE06_MHz": [-8.27, -7.45, -7.19], "axis_of_b_in_HSE06": "-0.38 0.76 0.53"}, {"nucleus": "¹⁷⁷Hf", "count": 1, "place_Å": "-3.24 -1.59 -2.93", "from_the_nearest_atom_with_the_most_spin_Å": 3.68, "neighbours": "7 O at 2.03 to 2.28 Å", "spin_on_each_atom": {"HSE06": 0.001, "DD-PBE0": 0.001, "r²SCAN": 0.0, "PBEsol": 0.002}, "isotropic_a_MHz": {"HSE06": -3.72, "DD-PBE0": -3.65, "r²SCAN": -5.5, "PBEsol": -4.87}, "axial_b_MHz": {"HSE06": 0.95, "DD-PBE0": 0.97, "r²SCAN": 0.93, "PBEsol": 1.01}, "principal_values_in_HSE06_MHz": [-4.84, -4.5, -1.82], "axis_of_b_in_HSE06": "-0.15 0.86 0.49"}, {"nucleus": "¹⁷⁷Hf", "count": 1, "place_Å": "-5.71 -1.15 -5.11", "from_the_nearest_atom_with_the_most_spin_Å": 6.69, "neighbours": "7 O at 2.04 to 2.25 Å", "spin_on_each_atom": {"HSE06": 0.0, "DD-PBE0": 0.0, "r²SCAN": 0.0, "PBEsol": 0.001}, "isotropic_a_MHz": {"HSE06": 1.29, "DD-PBE0": 1.39, "r²SCAN": 1.72, "PBEsol": 1.99}, "axial_b_MHz": {"HSE06": 0.19, "DD-PBE0": 0.2, "r²SCAN": 0.25, "PBEsol": 0.34}, "principal_values_in_HSE06_MHz": [1.66, 1.11, 1.09], "axis_of_b_in_HSE06": "0.56 0.13 0.82"}], "agreement_between_methods": {"about": "Each is against HSE06. The overlap is 1 − Σ|s − s′|/Σ(|s| + |s′|) over all atoms, and is 1 where their spins are the same. The counts and the mean are over the shells above that have a principal value of 5 MHz or more in HSE06, and the mean is of the changes' sizes, in the principal value whose axis lies nearest to that of HSE06's largest. DD-PBE0 has nearly HSE06's share of exact exchange in this host, so their agreement is little test.", "DD-PBE0": {"overlap_of_the_atoms'_spins": 0.99, "shells_with_the_same_sign_of_a": "6 of 6", "same_strongest_shell": true, "mean_change_in_the_largest_principal_value_percent": 2}, "r²SCAN": {"overlap_of_the_atoms'_spins": 0.96, "shells_with_the_same_sign_of_a": "6 of 6", "same_strongest_shell": true, "mean_change_in_the_largest_principal_value_percent": 7}, "PBEsol": {"overlap_of_the_atoms'_spins": 0.92, "shells_with_the_same_sign_of_a": "6 of 6", "same_strongest_shell": true, "mean_change_in_the_largest_principal_value_percent": 20}}, "host_crystal": {"space_group": "P2_1/c", "primitive_cell_Å": ["5.1136 0.0000 -0.0068", "0.0000 5.1816 0.0000", "-0.8647 0.0000 5.2237"], "supercell_matrix": [[-1, 2, -1], [1, 2, 1], [2, -1, -1]], "nearest_image_Å": 12.4}, "run_times": ["a rough start in PBEsol or PBEsol+U, an HSE06 relaxation, and the couplings in HSE06 and then in the three other methods, in VASP (144 atoms): 7,682 s on 16 vCPUs (Intel Xeon)."]}